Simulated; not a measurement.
{"formula": "MnP2S8", "space_group": "P-1", "property": "altermagnetism and spin splitting", "method": {"name": "r²SCAN+rVV10", "program": "dft", "known_error": "Its classing of a given order agreed with a second analysis for all 137 antiferromagnets in our tests, so it is as sure as the calculated order and structure."}, "notes": ["These values belong to the calculated collinear order, which may well not be the real one, and another order would have others.", "The remaining notes are on the crystal's structure and ground state.", "Without a U, the gap in r²SCAN+rVV10 of a compound with moments on an open d shell can be several times too narrow.", "r²SCAN+rVV10 can choose the wrong magnetic order, or give one to a crystal that really has none."], "caution": "The crystal's structure or ground state is in some doubt; see the notes after the results.", "structure": {"cell": {"a": 5.628, "b": 6.019, "c": 7.25, "alpha": 96.84, "beta": 91.67, "gamma": 95.69}, "sites": [["Mn", "1a", 0, 0, 0], ["P", "2i", 0.4367, 0.1881, 0.2321], ["S", "2i", 0.2036, 0.7964, 0.7539], ["S", "2i", 0.2333, 0.8913, 0.2405], ["S", "2i", 0.2802, 0.3138, 0.0149], ["S", "2i", 0.3654, 0.3627, 0.4913]], "relaxed_in": "r²SCAN+rVV10", "starting_structure": "a calculated one from the Alexandria database"}, "values": {"is_altermagnet": false, "largest_spin_moment_within_a_sphere_μB": 3.01}, "ground_state": {"method": "r²SCAN+rVV10", "program": "dft", "energy_above_hull_meV_per_atom": 62, "magnetic_order": "antiferromagnetic", "kind_of_order_is_decided_in_this_method": false}, "notes_on_the_results": {"notes": ["In the calculated order, spins are parallel out to 6.02 Å, and opposed in all of the Mn–Mn pairs at 7.25 Å and in none at 7.82 Å. The real crystal's pattern can be another.", "It isn't an altermagnet, since a translation takes one spin's atoms to the other's, which makes the two spins' bands the same at every k-point. None of the orders that were searched is one.", "The remaining notes are on the crystal's structure and ground state.", "The crystal's relaxation began in space group C2/m with 11 atoms in the primitive cell, and didn't keep that symmetry.", "The magnetic order is undecided, since the lowest states are too close to rank with confidence.", "The gap depends on the order: in r²SCAN+rVV10 and on the same k-points, another state, with a net moment of 3.0 μB per formula unit, has a gap that is 0.15 eV narrower."]}}